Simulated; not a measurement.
{"formula": "CaScPuO6", "space_group": "P-31c", "property": "relaxed structure and formation energy", "method": {"name": "r²SCAN", "program": "dft", "known_error": "On compounds of Pa to Cm in our tests, with or without rVV10, it missed over 50 measured formation enthalpies by 0.07 to 0.08 eV per atom and 147 volumes by 2.2% on average."}, "notes": ["A learned potential took the relaxation's first steps, and DFT finished it. No distortion of lower symmetry was looked for, except any that an order of spins or orbitals brings, so the crystal may be unstable against one.", "The values with spin–orbit coupling rest on a further run, with no atom moved and the spins started along c. All the others leave it out. With Pa to Cm we haven't tested the coupling's effect on the formation energy against measurement, and it can differ much between functionals and between programs.", "The hull is built from a list of measured and predicted phases of these elements, in the same method. Most of those were relaxed by a learned potential and then loosely by DFT, which in a few left the potential's cell as it was.", "In our tests the cohesive energies of 22 transition metals missed by 0.4 eV per atom on average, and a compound carries its elements' errors in proportion.", "In our tests the cohesive energies of Th to Cm missed by up to 1 eV per atom.", "The density takes Pu's mass number as 244.", "Our list of phases has no other structure of this formula, so none was compared.", "A partly filled 5f shell has several states in r²SCAN, and a calculation can end in one that is up to 0.1 eV per atom above the lowest, with another gap and another ranking of the magnetic orders.", "The moments on plutonium are the spins alone, without the orbital moment, which opposes the spin and is usually as large or larger. The real moments on plutonium, and their order, may be quite different, or they may vanish.", "Plutonium has no stable isotope, so this crystal is radioactive.", "With spin–orbit coupling a gap in r²SCAN is usually too narrow, so it needn't be nearer the real one than the gap without.", "r²SCAN can choose the wrong magnetic order, or give one to a crystal that really has none."], "caution": "Some of these results are doubtful; see the notes after them.", "values": {"formation_energy_eV_per_atom": -3.018, "energy_above_hull_meV_per_atom": 44, "cohesive_energy_eV_per_atom": 5.95, "band_gap_eV": 1.96, "gap_is_direct": true, "least_direct_gap_eV": 1.96, "density_g_per_cm3": 5.61, "volume_Å3_per_atom": 13.98, "magnetic_order": "ferromagnetic", "kind_of_order_is_decided_in_this_method": false, "net_moment_μB_per_formula_unit": 1.0, "formation_energy_with_spin_orbit_eV_per_atom": -3.093, "band_gap_with_spin_orbit_eV": 1.57, "dimensions_of_bonding": 3, "is_polar": false, "nearest_neighbours_Å": {"Pu–O": 2.0, "Sc–O": 2.11, "Ca–O": 2.4}, "neighbours": {"Ca": "6 O at 2.40 Å [CaO₆ octahedron]", "Sc": "6 O at 2.11 Å [ScO₆ octahedron, angles 77 to 97°]", "Pu": "6 O at 2.00 Å [PuO₆ octahedron, angles 82 to 94°]", "O": "1 Pu at 2.00 Å, 1 Sc at 2.11 Å and 1 Ca at 2.40 Å"}, "shortest_distances_of_other_pairs_Å": {"Sc–Pu": 3.16, "Ca–Sc": 3.98, "Ca–Pu": 3.98}, "lowest_mixture_of_other_formulas": [{"formula": "Ca2Pu2O7", "space_group": "P-1", "share_of_atoms": 0.611, "formation_energy_eV_per_atom": -3.253, "structure_is_by_analogy": true}, {"formula": "Sc2O3", "space_group": "Ia-3", "share_of_atoms": 0.278, "formation_energy_eV_per_atom": -3.857, "structure_is_from": "the Materials Project"}, {"formula": "O2", "space_group": "C2/m", "share_of_atoms": 0.111, "formation_energy_eV_per_atom": -0.028, "structure_is_from": "the Materials Project"}], "energy_above_that_mixture_meV_per_atom": 44}, "structure": {"cell": {"a": 5.476, "c": 9.688}, "sites": [["Ca", "2b", 0, 0, 0], ["Sc", "2c", "1/3", "2/3", 0.25], ["Pu", "2d", "2/3", "1/3", 0.25], ["O", "12i", 0.0153, 0.3689, 0.6401]], "relaxed_in": "r²SCAN", "before_relaxation": {"source": "a calculated one from the Alexandria database", "space_group": "P-31c", "cell": {"a": 5.517, "c": 9.853}, "sites": [["Ca", "2b", 0, 0, 0], ["Sc", "2c", "1/3", "2/3", 0.25], ["Pu", "2d", "2/3", "1/3", 0.25], ["O", "12i", 0.0151, 0.3688, 0.6408]]}}, "notes_on_the_results": {"notes": ["The lowest orders that were compared lie within 1 meV per magnetic atom of each other, so in this method the crystal would order only below about 10 K, if at all, unless other pairs of spins couple more strongly.", "Through its 6 O, Ca shares corners with 6 Sc and 6 Pu. Through its 6 O, Sc shares edges with 3 Pu, and corners with 6 Ca. Through its 6 O, Pu shares edges with 3 Sc, and corners with 6 Ca.", "The formation energy is relative to fcc Ca, hcp Sc (ferromagnetic in r²SCAN, unlike the real metal; the moments lower that metal by about 40 meV per Sc atom), distorted δ-Pu (not its usual form, antiferromagnetic in r²SCAN, unlike the real metal) and O₂ molecules.", "The magnetic order is undecided, since the lowest states are too close to rank with confidence.", "The gap depends on the order: in r²SCAN and on the same k-points, another state, with opposed spins and no net moment, has a gap that is 0.09 eV wider.", "The band gap is direct, at Γ. Both edges of the gap belong to the majority spin. r²SCAN puts the filled 5f levels of plutonium too high and the empty ones too low, so the real gap may be much wider than r²SCAN's, as it was by 1.5 to 2 eV in our tests of three dioxides."]}, "run_times": {"relaxation_and_ground_state": ["The learned potential PET-OMat, first guess at the structure, which DFT may not use (18 atoms): 10 s on 4 vCPUs (AMD EPYC).", "r²SCAN single point, 5 runs: from 5 s (18 atoms, 32 k-points, light settings) to 34 s (36 atoms, 16 k-points, spin-polarised, light settings) on 4 vCPUs (Intel Xeon), summing to 99 s.", "r²SCAN single point, 11 runs (spin-polarised): from 17 s (18 atoms, 32 k-points, light settings) to 59 s (36 atoms, 16 k-points, light settings) on 16 vCPUs (Intel Xeon), summing to 5.4 min.", "r²SCAN relaxation (18 atoms, 48 k-points, spin-polarised, 4 steps): 26 s on 16 vCPUs (Intel Xeon).", "r²SCAN single point with band energies, 2 runs (18 atoms, 196 k-points, spin-polarised): 22 s (bands at 52 k-points) and 31 s (bands at 9 k-points) on 16 vCPUs (Intel Xeon).", "r²SCAN single point with band energies (18 atoms, 32 k-points, bands at 11 k-points, spin-polarised): 20 s on 4 vCPUs (Intel Xeon).", "r²SCAN+SOC single point with band energies, 2 runs (18 atoms, 32 k-points): 51 s (bands at 11 k-points) and 3.3 min (with a search for the band edges over many further k-points) on 16 vCPUs (Intel Xeon).", "Together these used 3.0 vCPU-hours."]}}